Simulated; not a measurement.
{"formula": "MgIn2S4", "space_group": "Fd-3m", "property": "elastic stiffness", "method": {"name": "r²SCAN, from the stresses under strains of about 1% with the atoms relaxed, at 0 K", "program": "dft", "known_error": "In our tests of r²SCAN on semiconductors and insulators without moments, the bulk modulus was typically 6% from the measured one (167 crystals), and the shear modulus 4%, mostly too high (57)."}, "notes": ["The constants are the independent ones, in Voigt's notation.", "The first three moduli are a polycrystal's, as Hill's means of Reuss's and Voigt's bounds, and they give the sound speeds and the Debye temperature. The hydrostatic bulk modulus is a single crystal's, in the limit of zero pressure. The minimum conductivity is Cahill's estimate of what vibrations alone would carry in the same solid fully disordered, at high temperature, and isn't the crystal's.", "An elastically stable crystal can still have unstable vibrations.", "The remaining notes are on the crystal's structure and ground state.", "The gap in r²SCAN is typically 20 to 30% too narrow, by our tests."], "caution": "The crystal's structure or ground state is in some doubt; see the notes after the results.", "structure": {"origin_choice": 2, "cell": {"a": 10.802}, "sites": [["Mg", "8a", 0.125, 0.125, 0.125], ["In", "16d", 0.5, 0.5, 0.5], ["S", "32e", 0.2571, 0.2571, 0.2571]], "relaxed_in": "r²SCAN", "starting_structure": "a calculated one from the Materials Project"}, "values": {"bulk_modulus_GPa": 72.4, "shear_modulus_GPa": 27.5, "young_modulus_GPa": 73.3, "poisson_ratio": 0.33, "elastically_stable": true, "elastic_constants_GPa": {"C11": 92.6, "C12": 62.3, "C44": 41.0}, "density_g_per_cm3": 4.03, "hydrostatic_bulk_modulus_GPa": 72.4, "bulk_modulus_bounds_GPa": [72.4, 72.4], "shear_modulus_bounds_GPa": [24.4, 30.7], "universal_anisotropy_index": 1.3, "bulk_over_shear_modulus": 2.63, "young_moduli_along_x_y_z_GPa": [42.5, 42.5, 42.5], "linear_compressibilities_along_x_y_z_per_TPa": [4.6, 4.6, 4.6], "longitudinal_sound_speed_km_per_s": 5.2, "transverse_sound_speed_km_per_s": 2.61, "mean_sound_speed_km_per_s": 2.93, "debye_temperature_K": 309, "minimum_lattice_thermal_conductivity_W_per_m_K": 0.73}, "measured": ["Measured: density 4.132 g/cm³ (spinel, X-ray density)."], "ground_state": {"method": "r²SCAN", "program": "dft", "energy_above_hull_meV_per_atom": 0, "magnetic_order": "none"}, "notes_on_the_results": {"notes": ["The remaining notes are on the crystal's structure and ground state.", "Only estimates put some other structures of this formula higher, so one may still be lower. They rest partly on a stored DFT result in the DFT code's r²SCAN+rVV10, shifted by a fit to the scale of the DFT code's r²SCAN, and partly on a structure that a learned potential relaxed, and DFT didn't."]}, "run_times": {"this_property": ["r²SCAN relaxation in a fixed cell for the elastic constants, 2 runs (14 atoms, 4×4×4 k-mesh, 4 steps): 19 to 20 s each on 16 vCPUs (Intel Xeon)."]}}